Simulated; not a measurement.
{"formula": "ZrCuGa2", "space_group": "P4/mmm", "property": "surface energy and work function", "of": {"face": "(1 1 1)", "termination": "ZrCuGa2, with ZrCuGa2 at 2.31 Å beneath it as cut"}, "method": {"name": "r²SCAN on a slab", "program": "dft", "known_error": "In our r²SCAN tests, work functions were 0.2 eV too low on average and up to 0.7 (37 faces of 16 crystals), and five elements' mean surface energies within 21% of measurement; compounds' are untested."}, "notes": ["The surface stress is rough: in our test on one face of a metal, it went from 0.8 to 1.9 N/m with the mesh and the thickness.", "The cut breaks 14.4 Cu–Ga (2.82 Å), 14.4 Zr–Ga (2.82 Å), 7.2 Ga–Ga (2.85 Å) and 7.2 Zr–Cu (2.85 Å) bonds per nm², for the two new faces together.", "The slab is bare and stoichiometric. A learned potential (PET-OMat) chose its cut and starting positions, from which r²SCAN relaxed it. A reconstruction may have been missed, and no other thickness was tried."], "values": {"surface_energy_J_per_m2": 1.68, "work_function_eV": 4.05, "tensile_surface_stress_averaged_over_directions_N_per_m": 1.1, "outer_atoms_move_out_from_slab_middle_A": {"Ga": 0.09, "Zr": -0.1, "Cu": -0.1}}, "structure": {"cell": {"a": 4.025, "c": 3.948}, "sites": [["Zr", "1a", 0, 0, 0], ["Cu", "1c", 0.5, 0.5, 0], ["Ga", "2e", 0, 0.5, 0.5]], "relaxed_in": "r²SCAN", "starting_structure": "a calculated one from the Alexandria database", "slab": {"atoms": 28, "thickness_A": 16.2, "surface_cell": {"a": 5.64, "b": 5.64, "gamma": 60.6}}}, "ground_state": {"method": "r²SCAN", "program": "dft", "energy_above_hull_meV_per_atom": 23, "magnetic_order": "none"}, "run_times": {"this_property": ["The learned potential PET-OMat, first guess at the structure, which DFT may not use (4 atoms): 16 s on 4 vCPUs (AMD EPYC).", "The learned potential PET-OMat, screening and relaxations of candidate slabs, 3 runs (at most 112 atoms): from 22 s (1 face) to 1.9 min (13 faces) on 16 vCPUs, summing to 2.6 min.", "r²SCAN relaxation in a fixed cell, 3 runs (cell with vacuum): from 31 s (16 atoms, 81 k-points, 6 steps) to 79 s (32 atoms, 45 k-points, 7 steps) on 16 vCPUs (Intel Xeon), summing to 2.5 min.", "r²SCAN relaxation in a fixed cell (16 atoms, 90 k-points, cell with vacuum, 5 steps): 59 s on 4 vCPUs (Intel Xeon 6975P-C).", "r²SCAN single point, 3 runs: from 16 s (8 atoms, 1,666 k-points) to 86 s (32 atoms, 98 k-points, cell with vacuum) on 16 vCPUs (Intel Xeon), summing to 2.2 min.", "r²SCAN single point, 5 runs: from 15 s (4 atoms, 3,332 k-points) to 93 s (16 atoms, 196 k-points, cell with vacuum) on 4 vCPUs, summing to 4.1 min.", "Together these used 2.3 vCPU-hours.", "These runs were for 4 cuts of its faces together."]}}